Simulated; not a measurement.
{"formula": "Hf2MoGa5", "space_group": "I4/mmm", "property": "relaxed structure and formation energy", "method": {"name": "r²SCAN", "program": "dft", "known_error": "On alloys and other crystals with few anions or none in our tests, it missed measured formation enthalpies by 0.05 eV per atom and volumes by 1.5% on average. Its competing phases and elements may have used any of our builds. Put on one zero, their energies agreed within 0.13 meV per atom in nine of ten, but about one magnetic run in fifty ended in another state."}, "notes": ["A learned potential took the relaxation's first steps, and DFT finished it. No distortion of lower symmetry was looked for, except any that an order of spins or orbitals brings, so the crystal may be unstable against one.", "The values with spin–orbit coupling rest on a further run, with no atom moved. All the others leave it out.", "The hull is built from a list of measured and predicted phases of these elements, in the same method. Most of those were relaxed by a learned potential and then loosely by DFT, which in a few left the potential's cell as it was.", "In our tests the cohesive energies of 22 transition metals missed by 0.4 eV per atom on average, and a compound carries its elements' errors in proportion.", "The states at the Fermi level are averaged over about 0.1 eV.", "A label such as Ga1 counts that element's sites, in the structure's order.", "The formation energy is relative to hcp Hf, bcc Mo and α-Ga.", "Our list of phases has no other structure of this formula, so none was compared."], "values": {"formation_energy_eV_per_atom": -0.335, "energy_above_hull_meV_per_atom": 92, "cohesive_energy_eV_per_atom": 4.4, "band_gap_eV": 0.0, "states_at_fermi_level_per_eV_per_atom": 0.46, "unenhanced_sommerfeld_coefficient_mJ_per_K2_per_mol_of_atoms": 1.09, "density_g_per_cm3": 10.04, "volume_Å3_per_atom": 16.57, "magnetic_order": "none", "formation_energy_with_spin_orbit_eV_per_atom": -0.335, "band_gap_with_spin_orbit_eV": 0.0, "states_at_fermi_level_with_spin_orbit_per_eV_per_atom": 0.45, "dimensions_of_bonding": 3, "is_polar": false, "nearest_neighbours_Å": {"Ga–Ga": 2.86, "Hf–Ga": 2.86, "Hf–Mo": 2.86}, "neighbours": {"Hf": "2 Mo at 2.86 Å and 10 Ga at 2.86 Å [cuboctahedron]", "Mo": "4 Hf at 2.86 Å and 8 Ga at 2.86 Å [cuboctahedron]", "Ga1": "4 Hf at 2.86 Å and 8 Ga at 2.86 Å [cuboctahedron]", "Ga2": "6 Ga at 2.86 Å, 2 Mo at 2.86 Å and 4 Hf at 2.86 Å [cuboctahedron]"}, "lowest_mixture_of_other_formulas": [{"formula": "HfGa2", "space_group": "I4_1/amd", "share_of_atoms": 0.562, "formation_energy_eV_per_atom": -0.501, "structure_is_from": "the Materials Project"}, {"formula": "Hf2Mo3Ga4", "space_group": "Pnma", "share_of_atoms": 0.281, "formation_energy_eV_per_atom": -0.417, "structure_is_by_analogy": true}, {"formula": "MoGa4", "space_group": "Im-3m", "share_of_atoms": 0.156, "formation_energy_eV_per_atom": -0.175, "structure_is_by_analogy": true}], "energy_above_that_mixture_meV_per_atom": 92}, "structure": {"cell": {"a": 5.718, "c": 8.106}, "sites": [["Hf", "4c", 0, 0.5, 0], ["Mo", "2a", 0, 0, 0], ["Ga", "2b", 0, 0, 0.5], ["Ga", "8f", 0.25, 0.25, 0.25]], "relaxed_in": "r²SCAN", "before_relaxation": {"source": "a calculated one from the Alexandria database", "space_group": "I4/mmm", "cell": {"a": 5.767, "c": 8.162}, "sites": [["Hf", "4c", 0, 0.5, 0], ["Mo", "2a", 0, 0, 0], ["Ga", "2b", 0, 0, 0.5], ["Ga", "8f", 0.25, 0.25, 0.25]]}}, "notes_on_the_results": {"notes": ["No lower state came from starting with parallel or opposed spins."]}, "run_times": {"relaxation_and_ground_state": ["The learned potential PET-MAD, first guess at the structure, which DFT may not use (8 atoms): 11 s on 4 vCPUs (Intel Xeon).", "r²SCAN single point, 8 runs: from 6 s (8 atoms, 6×6×6 k-mesh, light settings) to 26 s (16 atoms, 108 k-points, spin-polarised, light settings) on 4 vCPUs (AMD EPYC), summing to 1.9 min.", "r²SCAN single point (16 atoms, 108 k-points, spin-polarised, light settings): 12 s on 16 vCPUs (AMD EPYC).", "r²SCAN relaxation (8 atoms, 7×7×7 k-mesh, 7 steps): 16 s on 4 vCPUs (AMD EPYC).", "r²SCAN single point with band energies (8 atoms, 7×7×7 k-mesh, bands at 153 k-points): 17 s on 4 vCPUs (AMD EPYC).", "r²SCAN single point with density of states (8 atoms, 5×5×5 k-mesh, 10×10×10 k-mesh for the density of states): 13 s on 4 vCPUs (AMD EPYC).", "r²SCAN+SOC single point with density of states (8 atoms, 5×5×5 k-mesh, 10×10×10 k-mesh for the density of states): 18 s on 16 vCPUs (AMD EPYC).", "Together these used 19 vCPU-minutes."]}}